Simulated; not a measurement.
{"formula": "Ba5Ge2N6", "space_group": "C2/c", "property": "refractive index and optical absorption", "method": {"name": "r²SCAN by independent particles, moved to HSE06's gap, without excitons, local fields, phonons or spin–orbit coupling", "program": "dft", "known_error": "In our tests on 54 crystals with direct gaps over 1.2 eV, it missed the refractive index measured below the gap by 3% on average, while Abbe numbers were about a quarter too high, and absorption near the edge was often only half the measured."}, "notes": ["The onsets share the error of HSE06's gap. In our tests on 150 semiconductors to which it gave 1 to 4 eV, HSE06 missed the measured gap by 0.3 eV on average, and was up to about 1 eV too narrow in ionic ones.", "The remaining notes are on the crystal's structure and ground state.", "The gap in r²SCAN is typically 20 to 30% too narrow, by our tests."], "values": {"refractive_index_at_long_wavelengths": 2.38, "electronic_permittivity": 5.68, "refractive_index_at_589_nm": 2.56, "refractive_index_at_589_nm_by_polarisation": {"perpendicular to the ab plane": 2.54, "along a": 2.55, "along b": 2.6}, "birefringence_at_long_wavelengths": 0.034, "birefringence_at_589_nm": 0.063, "abbe_number": null, "onset_of_direct_absorption_at_1_per_μm_eV": 2.59, "onset_above_band_gap_eV": 0.32, "onset_of_direct_absorption_at_10_per_μm_eV": 3.21, "direct_absorption_at_589_nm_per_μm": 0, "efficiency_of_an_ideal_solar_cell_0.5_μm_thick_by_direct_absorption_percent": 10.8}, "structure": {"cell": {"a": 10.649, "b": 7.02, "c": 14.287, "beta": 99.68}, "sites": [["Ba", "4e", 0, 0.1121, 0.25], ["Ba", "8f", 0.0532, 0.231, 0.993], ["Ba", "8f", 0.1561, 0.4275, 0.7117], ["Ge", "8f", 0.2248, 0.3672, 0.4248], ["N", "8f", 0.063, 0.4536, 0.3753], ["N", "8f", 0.1494, 0.0616, 0.6469], ["N", "8f", 0.214, 0.0881, 0.4426]], "relaxed_in": "r²SCAN", "starting_structure": "a calculated one from the Materials Project"}, "ground_state": {"method": "r²SCAN", "program": "dft", "energy_above_hull_meV_per_atom": 7, "magnetic_order": "none"}, "notes_on_the_results": {"notes": ["Every transition is moved up by 0.63 eV, which makes the least direct gap 2.28 eV, as in HSE06. That is also its band gap, to within 0.02 eV.", "The transition across r²SCAN's least direct gap, at Γ, is forbidden or nearly so: its Kane energy 2|p|²/m is under 0.01 eV. The first transition at that point whose mean Kane energy is 1 eV or more lies 2.16 eV higher.", "Direct absorption that is under 1 per μm, but can still matter in a thick piece, begins at the least direct gap of 2.28 eV.", "Some polarisation reaches 1 per μm at 2.41 eV, and at 2.80 eV all of them do, a spread of 0.39 eV. The first polarisation lies along b and the last at 23° from a, 90° apart.", "Up to 9 eV, the mean ε₂, smoothed by 0.1 eV, has a peak of 6.2 at 6.9 eV.", "The mean index rises by 0.1954 from 656 to 486 nm, for an Abbe number of 8.0, which doesn't count, since the crystal absorbs at or near those wavelengths.", "Sunlight (AM1.5G) offers 9.5 mA/cm² above the band gap of 2.27 eV, of which a film 500 nm thick on a mirror, with no reflection at its front, absorbs 6.0. With only the radiative loss of a perfect absorber with that gap, a film's efficiency would be 10.8%."]}, "run_times": {"this_property": ["HSE06 single point with band energies (26 atoms, 30 k-points, bands at 6 k-points): 23 s on 32 vCPUs (AMD EPYC).", "r²SCAN single point with independent-particle optics (26 atoms, 32 k-points, 16-point k-mesh for the optics, 259 bands, k·p interpolation between the k-points): 3.1 min on 4 vCPUs (AMD EPYC).", "r²SCAN single point with independent-particle optics (26 atoms, 32 k-points, 1 k-point for the optics, 92 empty bands): 57 s on 4 vCPUs (AMD EPYC).", "Together these used 28 vCPU-minutes."]}}